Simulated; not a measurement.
{"formula": "Mg3Fe3O8", "space_group": "R-3m", "property": "magnetic ordering temperature, exchange couplings and magnons", "method": {"name": "r²SCAN linear response, with a classical Monte Carlo", "program": "The DFT code and UppASD 6.0.2"}, "notes": ["These values belong to the calculated collinear order, which may well not be the real one, and another order would have others.", "The spins are turned slightly, with all the electrons free to relax, and the energy is mapped on E = −Σ J e·e over pairs of unit vectors, so a positive J favours parallel spins.", "In a ferrimagnet the Curie–Weiss temperature describes only the susceptibility far above the transition, and says little about the transition itself.", "The response leaves out the U with which the crystal was relaxed.", "The Curie–Weiss temperature is much rougher than an ordering temperature, and can have the wrong sign where couplings compete.", "A coupling's neighbours are the number of such pairs that an atom of its first site has, on average.", "An element's sites are numbered as they come in the structure.", "The remaining notes are on the crystal's structure and ground state.", "r²SCAN+U can choose the wrong magnetic order, or give one to a crystal that really has none."], "caution": "Some of these results are doubtful; see the notes after them.", "values": {"curie_temperature_K": 356, "mean_field_temperature_K": 526, "curie_weiss_temperature_K": -407, "model_keeps_the_order": true, "magnon_bandwidth_meV": 128, "spin_wave_stiffness_meV_Å2": 227, "exchange_stiffness_pJ_per_m": 3.7, "mean_spins_with_what_they_induce_μB": {"Fe1": 3.71, "Fe2": 4.85}, "chief_couplings": [{"pair": "Fe1–Fe2", "distance_Å": 3.45, "neighbours": 6, "spins": "opposed", "J_meV": -26.3}, {"pair": "Fe2–Fe2", "distance_Å": 3.56, "neighbours": 3, "spins": "parallel", "J_meV": -3.3}, {"pair": "Fe2–Fe2", "distance_Å": 3.8, "neighbours": 1, "spins": "parallel", "J_meV": 0.12}, {"pair": "Fe2–Fe2", "distance_Å": 5.91, "neighbours": 6, "spins": "parallel", "J_meV": -0.9}, {"pair": "Fe2–Fe2", "distance_Å": 5.91, "neighbours": 6, "spins": "parallel", "J_meV": -0.6}, {"pair": "Fe2–Fe2", "distance_Å": 6.9, "neighbours": 3, "spins": "parallel", "J_meV": -3.8}, {"pair": "Fe1–Fe1", "distance_Å": 5.91, "neighbours": 6, "spins": "parallel", "J_meV": 8.6}, {"pair": "Fe1–Fe1", "distance_Å": 5.91, "neighbours": 6, "spins": "parallel", "J_meV": 1.3}]}, "structure": {"cell": {"a": 5.906, "c": 14.484}, "sites": [["Mg", "9d", 0.5, 0, 0.5], ["Fe", "3a", 0, 0, 0], ["Fe", "6c", 0, 0, 0.3689], ["O", "6c", 0, 0, 0.2421], ["O", "18h", 0.1555, 0.8445, 0.0801]], "relaxed_in": "r²SCAN+U (U = 2.5 eV on Fe)", "starting_structure": "a calculated one from the Alexandria database"}, "ground_state": {"method": "r²SCAN+U", "program": "dft", "energy_above_hull_meV_per_atom": 52, "magnetic_order": "ferrimagnetic", "kind_of_order_is_decided_in_this_method": false}, "notes_on_the_results": {"notes": ["An oxide or a halide without a gap is often a false metal, whose couplings can be far from the real crystal's.", "In this calculation it is a metal. The moments on O1 (0.27 μB) and O2 (0.12 μB) count as induced, and not as spins. Induced moments are by Hirshfeld's partitioning.", "All of one atom's couplings add up to: Fe1 +219, Fe2 +51.4 meV. In such a sum each counts as positive where it favours this order. The model fades them out between 12 and 24 Å, and each sum is of the faded ones, though the chief couplings are given whole. In the model, parallel spins lie 108 meV per spin above this order, with the structure held.", "In the model this order is stable against every small turn, so no spiral, canting or other order lies lower.", "The magnons are from linear spin-wave theory without anisotropy. Their stiffness is the geometric mean of three principal values that run from 170 to 260 meV Å². The higher magnons would be broadened by the electrons' spin flips.", "The response is on a k-mesh of 729 points, with a smearing of 0.1 eV.", "A metal's distant couplings converge slowly. In our test on 142 metals of up to 16 atoms, by the force theorem, a k-mesh 1.5 times as fine, with the couplings faded out by 36 Å, changed the mean-field temperature by a median 1%. It changed those stiffnesses and magnon speeds that we would give as values by a median 3%, and one in ten by over 14%, and it reversed the order's stability against small turns in 9 of the metals.", "The remaining notes are on the crystal's structure and ground state.", "The magnetic order is undecided, since the lowest states are too close to rank with confidence.", "The crystal comes out as a metal with its U, which suits insulators: a U favours moments, and an order of charges or orbitals that would open a gap can be missed."]}, "run_times": {"this_property": ["r²SCAN single point (14 atoms, 5×5×5 k-mesh, spin-polarised, light settings): 27 s on 4 vCPUs (Intel Xeon).", "r²SCAN single point with exchange couplings (14 atoms, 9×9×9 k-mesh, spin-polarised): 20 min on 4 vCPUs (Intel Xeon).", "UppASD, classical Heisenberg Monte Carlo temperature scan with the model's ground state and spin waves (3 spins and 1,775 couplings per cell, supercells of some thousands of spins): 5.7 min on 2 vCPUs (AMD EPYC).", "Together these used 95 vCPU-minutes."]}}